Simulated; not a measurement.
{"material": "amorphous As₂₆In₁₂Te₆₂", "family": "selector and phase-change alloys", "design": {"base": "Te", "second": "As", "second_percent": 26, "third": "In", "third_percent": 12, "fourth": null, "fourth_percent": 0}, "nominal_atomic_percent": {"As": 26.0, "In": 12.0, "Te": 62.0}, "method": "One cell of this glass, which learned potentials quenched from the melt and DFT then relaxed. One cell's values scatter about the glass's. The melts were cooled under a load, which was chosen to bring six trial glasses near their measured densities. So fast a quench leaves more disorder than a real glass has, and the composition may really crystallise or unmix. VASP then calculated the cells in r²SCAN+rVV10 at one k-point, without spin. A learned potential proposes how the ions follow a strain or a field, and directions in which it slides are pinned. That can leave one cell's modulus a fifth too high. The moduli are Voigt's averages, an upper bound. Neighbours are counted within 0.4 Å of the sum of their covalent radii but not across four-membered rings, and their means are over the atoms. The mean bond length averages each kind of bond's median. The formation energy is from the elements' crystals and molecules, with no correction. The electrons' responses are plain r²SCAN's. The spectrum is of independent electrons on a finer mesh, with the empty bands raised by HSE06's shift. Tauc's line is fitted where α is 100,000 to 400,000 per cm. The index is at 1550 nm, from that spectrum alone. The index leaves out the defects' absorption, below the Tauc gap or under 0.25 eV in r²SCAN. A nearly gapless cell's index can be a fifth from the others'.", "check_against_measurements": {"summary": "Against measurements on chalcogenide films and glasses, this method's mean error, and its root-mean-square error in a change, were: density 3% low and 4% (32 cases, and 1 with no value); Young's modulus 14% low and 20% (32 cases); index 7% high and 11% (18 cases); dielectric constant κ 4% high and 24% (8 cases, and 2 with no value); Tauc gap 22% low and 29% (27 cases). Over amorphous materials of all sorts, they were 1% high and 2% for 50 bond lengths, and 1% high and 13% for 53 coordination numbers. Between like materials the Tauc gap did no better than predicting no change. There were too few cases to judge dielectric constant κ. No formation energy or thermal conductivity was compared.", "properties": {"density": {"bar": "met", "least_change_taken_as_resolved": "10%"}, "Young's modulus": {"bar": "missed, with an error in a change of 20%, against a bar of 13% and 44% for predicting no change", "least_change_taken_as_resolved": "22%"}, "refractive index": {"bar": "missed, with an error in a change of 11%, against a bar of 3.5% and 22% for predicting no change", "least_change_taken_as_resolved": "13%"}, "mean bond length": {"bar": "missed, with an error in a change of 2.7% among films, against a bar of 2% and 22% for predicting no change", "least_change_taken_as_resolved": "4%"}, "mean coordination number": {"bar": "missed, with an error in a change of 13% (15% among films), against a bar of 10% and 69% for predicting no change", "least_change_taken_as_resolved": "17%"}}, "failed": {"Tauc gap, between like materials": "an error in a change of 29%, against a bar of 9% and 24% for predicting no change"}}, "atoms_in_the_cell": {"As": 26, "In": 12, "Te": 62}, "density_g_per_cm3": 5.557, "youngs_modulus_gpa": 23.6, "mean_coordination": 2.74, "mean_bond_length_angstrom": 2.739, "formation_energy_ev_per_atom": -0.014, "refractive_index": 4.274, "tauc_gap_ev": 0.748, "bulk_modulus_gpa": 18.918, "shear_modulus_gpa": 9.132, "hse06_gap_between_levels_at_gamma_ev": 0.911, "failures": ["It gave no response to a field. Its ε∞ was very uneven or far too large, as a level in the gap can make it, and is left out."], "structure_from_the_learned_potential": {"cubic_cell_side_angstrom": 14.765, "positions_angstrom": {"As": [[7.46, 0.568, 10.028], [13.022, 7.845, 10.137], [10.154, 8.382, 6.956], [4.536, 13.371, 12.912], [4.247, 9.973, 3.022], [2.59, 2.188, 8.151], [14.704, 11.11, 7.737], [5.443, 0.703, 8.612], [9.161, 10.397, 13.08], [7.742, 8.648, 7.42], [4.56, 9.576, 12.161], [12.738, 12.38, 13.664], [3.262, 13.064, 6.624], [5.685, 9.87, 14.341], [1.108, 9.167, 0.889], [11.71, 6.681, 11.903], [0.536, 3.466, 8.811], [12.568, 6.055, 8.486], [0.816, 8.382, 13.295], [4.781, 13.102, 8.575], [13.539, 12.144, 3.978], [5.503, 13.259, 0.425], [10.158, 6.118, 8.014], [9.9, 7.449, 4.681], [13.049, 11.73, 9.505], [13.479, 1.402, 3.852]], "In": [[9.011, 14.419, 13.452], [10.179, 2.78, 11.062], [0.728, 8.657, 4.758], [7.113, 12.195, 5.008], [14.088, 14.6, 12.964], [11.86, 8.467, 1.289], [12.585, 3.897, 1.341], [4.576, 7.707, 8.931], [10.553, 3.728, 4.989], [3.432, 5.135, 5.925], [6.922, 3.898, 1.206], [6.493, 1.864, 4.786]], "Te": [[1.245, 5.713, 7.552], [7.845, 4.303, 5.18], [2.35, 6.498, 10.411], [3.108, 7.073, 13.165], [9.523, 13.587, 4.47], [1.054, 3.362, 13.567], [11.486, 13.357, 1.156], [13.564, 8.992, 6.737], [6.462, 5.079, 13.498], [4.312, 3.449, 12.843], [10.503, 9.661, 3.42], [7.895, 8.457, 14.265], [14.343, 7.472, 2.287], [4.728, 13.575, 4.44], [7.784, 3.168, 9.744], [6.358, 7.922, 5.28], [10.774, 5.853, 0.389], [3.385, 12.224, 1.652], [11.267, 9.749, 9.771], [9.853, 2.306, 13.823], [8.925, 12.155, 0.408], [8.914, 5.339, 2.455], [12.133, 6.043, 4.739], [14.263, 14.151, 2.326], [6.921, 10.013, 3.174], [10.65, 13.101, 11.595], [9.253, 6.639, 10.388], [2.498, 11.499, 13.822], [12.513, 4.364, 10.57], [7.605, 11.242, 7.595], [11.438, 2.268, 7.243], [1.822, 0.664, 14.082], [14.002, 2.997, 6.574], [2.497, 12.979, 9.94], [14.223, 0.666, 10.211], [4.687, 0.921, 1.041], [4.292, 4.365, 10.29], [1.626, 0.414, 6.45], [3.456, 9.519, 7.183], [13.166, 13.419, 6.289], [5.762, 5.695, 7.375], [6.518, 0.655, 12.54], [11.551, 9.274, 13.327], [2.449, 1.049, 10.554], [11.041, 1.964, 2.813], [6.207, 11.73, 11.731], [4.461, 8.121, 1.139], [6.416, 8.253, 10.889], [7.42, 0.23, 6.875], [3.745, 2.731, 4.35], [10.594, 12.269, 6.674], [0.112, 3.378, 2.835], [1.272, 11.38, 4.266], [7.328, 1.183, 2.105], [11.222, 0.364, 9.798], [4.299, 4.327, 2.116], [14.579, 11.358, 11.576], [1.844, 9.989, 9.451], [13.941, 10.976, 0.96], [14.101, 6.245, 13.504], [13.056, 2.587, 13.608], [2.809, 6.987, 3.944]]}}, "structure_relaxed_by_dft": {"cubic_cell_side_angstrom": 14.975, "positions_angstrom": {"As": [[7.477, 0.729, 10.093], [13.249, 7.939, 10.273], [10.235, 8.555, 7.075], [4.828, 13.713, 12.905], [4.318, 10.047, 3.002], [2.538, 2.273, 8.254], [0.018, 11.182, 7.833], [5.427, 0.897, 8.672], [9.591, 10.445, 13.427], [7.812, 8.867, 7.522], [4.875, 9.9, 12.57], [12.962, 12.616, 13.703], [3.341, 13.348, 6.677], [6.083, 9.899, 14.733], [1.083, 9.197, 0.871], [12.137, 6.817, 12.245], [0.496, 3.659, 8.802], [12.488, 6.162, 8.664], [0.85, 8.414, 13.468], [4.828, 13.468, 8.641], [13.82, 12.319, 3.885], [5.612, 13.488, 0.293], [10.058, 6.324, 8.187], [9.892, 7.454, 4.882], [13.257, 11.856, 9.521], [13.595, 1.379, 3.925]], "In": [[9.188, 14.441, 13.567], [10.351, 2.705, 11.388], [0.703, 8.878, 4.745], [7.125, 12.399, 5.074], [14.251, 14.858, 13.015], [11.728, 8.245, 1.463], [12.672, 3.874, 1.354], [4.731, 7.885, 9.114], [10.655, 3.701, 5.142], [3.45, 5.349, 5.991], [6.808, 3.992, 1.343], [6.481, 1.812, 4.803]], "Te": [[1.202, 5.884, 7.57], [7.909, 4.274, 5.247], [2.493, 6.621, 10.565], [3.171, 7.158, 13.313], [9.509, 13.83, 4.497], [1.082, 3.259, 13.75], [11.713, 13.37, 1.153], [13.816, 9.073, 6.844], [6.623, 5.132, 13.782], [4.443, 3.548, 12.997], [10.569, 9.643, 3.578], [8.232, 8.436, 14.465], [14.416, 7.691, 2.307], [4.772, 13.835, 4.447], [7.954, 3.318, 10.064], [6.42, 8.094, 5.414], [10.793, 5.769, 0.345], [3.541, 12.159, 1.314], [11.544, 9.876, 9.978], [10.101, 2.078, 14.133], [9.161, 12.251, 0.446], [8.958, 5.232, 2.571], [12.161, 6.078, 4.832], [14.503, 14.421, 2.364], [6.987, 10.154, 3.293], [10.891, 13.198, 11.713], [9.215, 6.794, 10.641], [2.701, 11.27, 13.669], [12.569, 4.512, 10.788], [7.668, 11.458, 7.666], [11.417, 2.755, 7.736], [1.818, 0.567, 14.175], [14.022, 2.757, 6.812], [2.529, 13.28, 10.018], [14.293, 0.707, 10.277], [4.606, 0.818, 1.074], [4.448, 4.448, 10.443], [1.586, 0.393, 6.639], [3.578, 9.757, 7.39], [13.279, 13.584, 6.147], [5.795, 5.85, 7.482], [6.696, 0.677, 12.761], [12.003, 9.508, 13.918], [2.29, 1.122, 10.668], [11.136, 1.98, 2.914], [6.46, 11.933, 11.866], [4.695, 8.166, 1.187], [6.739, 8.313, 11.04], [7.448, 0.303, 7.012], [3.73, 2.857, 4.491], [10.714, 12.477, 6.626], [14.959, 3.38, 2.891], [1.353, 11.579, 4.263], [7.246, 1.206, 2.071], [11.262, 0.396, 9.884], [4.109, 4.255, 2.11], [14.721, 11.482, 11.641], [1.873, 10.217, 9.588], [14.94, 11.563, 0.502], [14.309, 6.28, 13.769], [13.278, 2.611, 13.81], [2.88, 7.231, 3.968]]}}, "run_times": ["melt and quench on a learned NEP in LAMMPS, and an anneal on PET-MAD-S 1.6, 6 runs (100 atoms): 973 to 1,178 s each on 4 vCPUs (AMD EPYC, Intel Xeon).", "r²SCAN+rVV10 relaxation in VASP, 6 runs (100 atoms): 904 to 1,643 s each on 16 vCPUs (AMD EPYC, Intel Xeon).", "r²SCAN response to a field in VASP, 2 runs (100 atoms): 2,010 to 3,789 s each on 16 vCPUs (Intel Xeon).", "r²SCAN+rVV10 force constants in VASP, 2 runs (100 atoms): 1,011 to 1,181 s each on 16 vCPUs (AMD EPYC).", "r²SCAN+rVV10 elastic constants in VASP, 6 runs (100 atoms): 781 to 1,259 s each on 16 vCPUs (AMD EPYC, Intel Xeon).", "HSE06 levels in VASP, 4 runs (100 atoms): 164 to 281 s each on 16 vCPUs (AMD EPYC, Intel Xeon).", "r²SCAN optical spectrum in VASP, 4 runs (100 atoms): 633 to 786 s each on 16 vCPUs (AMD EPYC, Intel Xeon).", "r²SCAN response to a field in VASP, with no result, 2 runs: 69 to 140 s each on 16 vCPUs (AMD EPYC, Intel Xeon)."]}